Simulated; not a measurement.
{"formula": "WRu3Ga2", "space_group": "P4/mmm", "property": "Mössbauer parameters", "of": {"nucleus": "99Ru"}, "method": {"name": "r²SCAN", "program": "dft", "known_error": "In our tests its isomer shifts missed 11 measured ones by 0.06 mm/s on average, of a range of 1.9."}, "notes": ["The parameters are for atoms at rest. Velocities are for the γ ray of 89.4 keV. The coupling is eQVzz, for the excited level's tabulated quadrupole moment Q of +231 mb (Stone, IAEA, INDC(NDS)-0833, 2021). A site's number counts its element's sites in the structure's order.", "The isomer shift is against Ru metal, from the density at the nucleus by a straight line that is fitted to the measured shifts of 11 sites. Four of those are complex ions, which we calculated in salts of our own choice. We haven't compared this nucleus's calculated couplings with measured ones.", "Spin–orbit coupling is left out, which can move the gradients at and beside W. In our tests it moved some heavy elements' by next to nothing, and Bi's in Bi₂Se₃ by over half."], "caution": "Some of these results are doubtful; see the notes after them.", "structure": {"cell": {"a": 3.032, "c": 9.106}, "sites": [["W", "1a", 0, 0, 0], ["Ru", "1d", 0.5, 0.5, 0.5], ["Ru", "2h", 0.5, 0.5, 0.1703], ["Ga", "2g", 0, 0, 0.3432]], "relaxed_in": "r²SCAN", "starting_structure": "a calculated one from the Alexandria database"}, "values": {"sites": {"Ru1": {"isomer_shift_mm_per_s": -0.62, "quadrupole_coupling_mm_per_s": -0.01}, "Ru2": {"isomer_shift_mm_per_s": -0.27, "quadrupole_coupling_mm_per_s": -0.28, "Vzz_1e21_V_per_m2": -3.66, "asymmetry": 0, "Vzz_axis": "along c"}}, "mean_isomer_shift_mm_per_s": -0.39}, "ground_state": {"method": "r²SCAN", "program": "dft", "energy_above_hull_meV_per_atom": 39, "magnetic_order": "none"}, "notes_on_the_results": {"notes": ["At Ru1, a coarser mesh of k-points changes the quadrupole coupling by 0.01 mm/s.", "So its gradient, in 10²¹ V/m², isn't given as a value: Vzz = −0.100 along c and η = 0.", "By Löwdin's projections, Ru1's d orbitals hold 7.58 electrons, and dxy + dx²−y² − (dxz + dyz)/2 − dz² is +0.03, with z along the axis of Vzz; Ru2's d orbitals hold 7.38 electrons, and dxy + dx²−y² − (dxz + dyz)/2 − dz² is −0.04, with z along the axis of Vzz. These counts move charge from anions to cations, so they compare only between sites with like neighbours, and to about 0.03 electron. A positive imbalance makes Vzz more positive, but uneven p orbitals, which aren't counted, often outweigh it."]}, "run_times": {"this_property": ["r²SCAN single point with electric field gradients (6 atoms, 4,704 k-points): 11 s on 16 vCPUs (AMD EPYC).", "r²SCAN single point with electric field gradients (6 atoms, 2,250 k-points): 24 s on 4 vCPUs (Intel Xeon).", "r²SCAN single point (6 atoms, 1,024 k-points): 13 s on 4 vCPUs (AMD EPYC).", "Together these used 5.4 vCPU-minutes."]}}